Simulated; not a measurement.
{"formula": "LiCa3OsO6", "space_group": "R-3c", "property": "magnetic ground state among collinear orders", "method": {"name": "r²SCAN", "program": "dft", "known_error": "On insulators without a U in our tests, it told rightly whether a magnet has a net moment or is an antiferromagnet in 124 of 135, missed measured ordered moments by 0.4 μB on average, and gave an order to 9 of 22 that really have none."}, "notes": ["The moments are spins alone, and a site's is that within a sphere whose radius is about 0.4 of its atom's shortest bond. That holds only a third to three quarters of a 4d or 5d ion's spin.", "The values with spin–orbit coupling rest on a further run, with no atom moved and the spins started along c. All the others leave it out.", "With spin–orbit coupling a gap in r²SCAN is usually too narrow, so it needn't be nearer the real one than the gap without.", "The magnetic orders were compared without spin–orbit coupling, which is strong on Os, and can change which is lowest."], "caution": "Some of these results are doubtful; see the notes after them.", "values": {"magnetic_order": "antiferromagnetic", "kind_of_order_is_decided_in_this_method": true, "net_moment_μB_per_formula_unit": 0.0, "site_moments_μB": {"Os": [1.32, -1.32], "O": [0.11, -0.11]}, "with_spin_orbit": {"sizes_of_spin_moments_μB": {"Os": 1.27}}, "without_it_on_the_same_k_points": {"sizes_of_spin_moments_μB": {"Os": 1.32}}, "list_of_orders": [{"order": "the ground state's order (spins opposed in all of the Os–Os pairs at 5.37 Å, all at 5.64 Å and none at 6.43 Å)", "energy_meV_per_magnetic_atom": -50}, {"order": "spins opposed in all of the Os–Os pairs at 5.37 Å, 1/3 at 5.64 Å and 2/3 at 6.43 Å", "energy_meV_per_magnetic_atom": -36}, {"order": "spins opposed in half of the Os–Os pairs at 5.37 Å, half at 5.64 Å and all at 6.43 Å", "energy_meV_per_magnetic_atom": -31}, {"order": "spins opposed in half of the Os–Os pairs at 5.37 Å, half at 5.64 Å and 1/3 at 6.43 Å", "energy_meV_per_magnetic_atom": -27}, {"order": "parallel spins", "energy_meV_per_magnetic_atom": 0}]}, "structure": {"cell": {"a": 9.254, "c": 10.747}, "sites": [["Li", "6a", 0, 0, 0.25], ["Ca", "18e", 0.3542, 0, 0.25], ["Os", "6b", 0, 0, 0], ["O", "36f", 0.0288, 0.1847, 0.3936]], "relaxed_in": "r²SCAN", "starting_structure": "a measured one from the Crystallography Open Database"}, "ground_state": {"method": "r²SCAN", "program": "dft", "energy_above_hull_meV_per_atom": 0}, "notes_on_the_results": {"notes": ["By their coarse meshes of k-points, the list's energies can be several meV off.", "Spins are opposed in all of the Os–Os pairs at 5.37 Å and in all at 5.64 Å. The spins form alternating (101) layers, 3.2 Å apart.", "This is the lowest state found from seven collinear starts. The list's distances and energies, per Os, are from rougher runs with fewer k-points, on the structure relaxed from parallel spins. With the full k-points, and relaxed only where that promised a gain, this state lies 50 meV per Os below parallel spins. The list leaves out further states, from −21 up.", "Without a U, the gap in r²SCAN of a compound with moments on an open d shell can be several times too narrow."]}}